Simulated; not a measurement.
{"formula": "CaTiSiO5", "space_group": "C2/c", "property": "a first look at the mean thermal expansion and, from orthorhombic up, each axis's", "method": {"name": "quasi-harmonic phonons in a learned potential, starting from the crystal as relaxed in r²SCAN", "program": "the learned potential PET-MAD", "settings": {"potential": "PET-MAD"}, "run_in": "PET-MAD", "in_general": "The potential, not DFT, relaxes the crystal, whose phonons are calculated with it pulled and pushed. Grüneisen's relation gives the expansion, at the volume of 0 K. A potential's phonons can change erratically with strain. Which axis expands most is often wrong. The potential gives the forces and stresses. Our own scripts relax the crystal and take its compliance and force constants by finite differences, phonopy interpolates those, and the scripts sum over the modes."}, "values": {"mean_linear_thermal_expansion_at_300_K_by_a_learned_potential_in_10⁻⁶/K": null, "mean_linear_thermal_expansion_from_300_to_1000_K_by_a_learned_potential_in_10⁻⁶/K": null, "mean_Grüneisen_parameter_at_300_K_by_a_learned_potential": null, "thermal_pressure_coefficient_at_300_K_by_a_learned_potential_in_MPa/K": null, "Reuss_bulk_modulus_at_300_K_by_a_learned_potential_in_GPa": null, "heat_capacity_at_constant_pressure_at_300_K_by_a_learned_potential_in_J/(K·mol_of_atoms)": null, "thermal_expansion_along_a_at_300_K_by_a_learned_potential_in_10⁻⁶/K": null, "thermal_expansion_along_b_at_300_K_by_a_learned_potential_in_10⁻⁶/K": null, "thermal_expansion_along_c_at_300_K_by_a_learned_potential_in_10⁻⁶/K": null}, "structure": {"cell": {"a": 6.574, "b": 8.697, "c": 7.038, "beta": 113.81}, "sites": [["Ca", "4e", 0, 0.3296, 0.25], ["Ti", "4a", 0, 0, 0], ["Si", "4e", 0, 0.681, 0.25], ["O", "4e", 0, 0.0702, 0.25], ["O", "8f", 0.1013, 0.2125, 0.6169], ["O", "8f", 0.1853, 0.4352, 0.9102]], "relaxed_in": "r²SCAN", "starting_structure": "a calculated one from the Materials Project"}, "notes_on_the_results": {"notes": ["Thermal expansion, quasi-harmonic to first order, in the learned potential PET-MAD, which learned r²SCAN. The potential itself relaxed the crystal, to 11.50 Å³ per atom, and every value here is for that structure, which DFT didn't relax. The expansion isn't settled, since some modes change so steeply with strain that the approximation fails by 300 K, as it does near a soft mode or in a very anharmonic crystal. Taken at face value it gives a mean linear coefficient of 56.0 × 10⁻⁶/K. The numbers that follow may be far off, and aren't counted as results. The phonons are on a dense mesh, with the crystal pulled and pushed a little. This tool gives the axes only where the symmetry is clearly orthorhombic or higher. It leaves out electrons, spins, defects, melting and other changes of phase, and any anharmonicity beyond the modes' shift with strain.", "At 300 K the mean linear coefficient is 56.0 × 10⁻⁶/K. The mean coefficient is 51.9 at 100 K and 54.6 at 200 K. By 400 K its mean length has changed by over 1.7%, beyond which this first-order theory isn't trusted. At face value, and if the crystal stays solid, it gives an average of 57.5 from 300 to 1000 K, which isn't counted as a result. The modes and the stiffness are kept as at 0 K, so a real crystal's coefficient usually rises further when hot.", "At 300 K the coefficient is the mean Grüneisen parameter, 7.99, times the heat capacity, 2.56 J/(K cm³), over three times the bulk modulus, 121.6 GPa by Reuss's bound, all at the volume that zero-point motion gives at 0 K. The first two multiply to the thermal pressure coefficient, by which the pressure rises at fixed volume: 20.43 MPa/K.", "The lowest third of the modes, at 174 cm⁻¹ on average and with 44% of their kinetic energy on O, have a Grüneisen parameter of 17.11, and add 52.5 × 10⁻⁶/K to the mean coefficient. For the middle third (357 cm⁻¹, 71% on O) those are 0.96 and 2.5, and for the highest (717 cm⁻¹, 72% on O) 0.79 and 1.1.", "Zero-point motion changes the static crystal's volume by +0.79%, and warming to 300 K by a further +4.86%. That takes the bulk modulus from the static crystal's 125.0 GPa to 101.2. The heat capacity at 300 K is 17.8 J/(K·mol of atoms) at constant volume, and 25.0 at constant pressure."]}, "run_times": {"this_calculation": ["The learned potential PET-MAD, relaxation (16 atoms): 17 s on 4 vCPUs (AMD EPYC).", "The learned potential PET-MAD, relaxation, and quasi-harmonic phonons in supercells (16-atom unit cell): 3.3 min on 4 vCPUs (AMD EPYC).", "Together these used 14 vCPU-minutes."]}}